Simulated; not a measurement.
{"formula": "NaPbCd2Cl8", "space_group": "P2/m", "property": "magnetic ground state among collinear orders", "method": {"name": "r²SCAN+rVV10", "program": "dft", "known_error": "On oxides and halides that come out as metals without a U in our tests, it told rightly whether a magnet has a net moment or is an antiferromagnet in 25 of 44, and gave moments to 32 of 38 that have no magnetic order. Its competing phases and elements may have used any of our builds. Put on one zero, their energies agreed within 0.13 meV per atom in nine of ten, but about one magnetic run in fifty ended in another state."}, "notes": ["The moments are spins alone, and a site's is that within a sphere whose radius is about 0.4 of its atom's shortest bond.", "A label such as Cl2 counts that element's sites, in the structure's order.", "The values with spin–orbit coupling rest on a further run, with no atom moved and the spins started along c. All the others leave it out.", "The polarisation is averaged over about 0.1 eV.", "Without a U, r²SCAN+rVV10 can turn an insulating oxide or halide with moments into a metal.", "r²SCAN+rVV10 can give a metal moments that are too large, or that the real one lacks, and can choose the wrong order."], "caution": "Some of these results are doubtful; see the notes after them.", "structure": {"cell": {"a": 6.063, "b": 7.919, "c": 6.425, "beta": 90.21}, "sites": [["Na", "1a", 0, 0, 0], ["Pb", "1b", 0, 0.5, 0], ["Cd", "2l", 0.5, 0.2402, 0.5], ["Cl", "2m", 0.2652, 0, 0.6553], ["Cl", "2n", 0.2641, 0.5, 0.6471], ["Cl", "4o", 0.2522, 0.2527, 0.1615]], "relaxed_in": "r²SCAN+rVV10", "starting_structure": "a calculated one from the Alexandria database"}, "values": {"magnetic_order": "ferromagnetic", "kind_of_order_is_decided_in_this_method": false, "net_moment_μB_per_formula_unit": 0.82, "magnetisation_T": 0.031, "site_moments_μB": {"Pb": 0.14, "Cl2": 0.06, "Cl3": 0.1}, "spin_polarisation_at_fermi_level_percent": 10, "with_spin_orbit": {"net_spin_moment_μB_per_formula_unit": 0.84}, "without_it_on_the_same_k_points": {"net_spin_moment_μB_per_formula_unit": 0.84}, "list_of_orders": [{"order": "parallel spins", "energy_meV_per_magnetic_atom": 0}, {"order": "no moments", "energy_meV_per_magnetic_atom": 1.3}]}, "ground_state": {"method": "r²SCAN+rVV10", "program": "dft", "energy_above_hull_meV_per_atom": 67}, "notes_on_the_results": {"notes": ["By their coarse meshes of k-points, the list's energies can be several meV off.", "The magnetic order is undecided, since no order with opposed spins was tried. The values are for parallel spins.", "This is the lowest state found from two collinear starts. The list's distances and energies, per magnetic atom, are from rougher runs with fewer k-points, on the structure relaxed from parallel spins. With the two compared states relaxed and with the full k-points, the best other state lies 1.6 meV per magnetic atom higher. The atoms that count as magnetic here are all of the Pb and half of the Cl.", "The ground state's Fermi level lies about 0.5 eV above a gap of about 0.3 eV, with 1 electron between them for every 12 atoms, and about 0.4 eV below a gap of about 3.2 eV, with 1 hole between them for every 12 atoms. It isn't a half-metal: the majority spin has a gap of 3.56 eV, but the Fermi level lies 0.08 eV below it.", "By the formula's charges, its Pb has a partly filled s shell, so in the real crystal those ions may split into two valences, and have no moments. In our tests the lowest forms of BaBiO₃, SrBiO₃ and BiO₂ had two Bi sites and no moments."]}}